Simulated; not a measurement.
{"formula": "TaNb2Rh", "space_group": "P4_2/mmc", "property": "optical response and colour of a metal", "method": {"name": "r²SCAN", "program": "dft", "known_error": "In our tests on 21 metals, its reflectance near 633 nm missed the measured one by 4 percentage points in the median, but by 19 to 28 in copper, TiN and AuAl₂, and in an earlier test by 38 in VN."}, "notes": ["The spectrum is that of independent particles, without local fields or spin–orbit coupling. The free electrons' damping isn't calculated, but taken as 0.1 eV. The transitions between bands are smeared by 0.1 eV, and their lifetimes, which would smooth peaks and dips, are left out.", "A reflectance is a flat surface's at normal incidence, and the colour is that of its mirror reflection in daylight. They and ε are means over polarisations. The film is free-standing and has that mean ε, and the sunlight is AM1.5G. The sphere is far smaller than the wavelength, and a value for a range is a mean over photon energy.", "The lowest plasmon is taken as the first energy at which ε₁ rises through zero with an ε₂ under 2, or under 5 if that zero is sharp. The strongest peak of energy loss can lie far higher. Over 8 eV ε₁ often grazes zero, so the plasmon can be many eV wide, and another zero could have counted. Its energy hasn't been tested against measurement."], "values": {"unscreened_plasma_energy_of_free_electrons_eV": 3.83, "polarisation_of_plasmon_and_onset": "none, as they are those of the mean ε", "lowest_plasmon_eV": 10.46, "interband_onset_eV": null, "reflectance_percent": {"450 nm": 66, "550 nm": 66, "633 nm": 65, "650 nm": 66}, "permittivity_at_633_nm": {"ε1": -4.4, "ε2": 38}, "interband_ε2": {"0.5 eV": 93, "0.75 eV": 77, "1 eV": 57, "1.25 eV": 53, "1.5 eV": 52, "2 eV": 37, "3 eV": 19, "5 eV": 12}, "plasmonic_quality_−ε1/ε2_at_633_nm": 0.12, "colour_CIELAB": {"L*": 85, "a*": -2, "b*": 0, "C*": 2}, "sunlight_absorbed_by_an_opaque_piece_percent": 33, "daylight_through_a_10_nm_film_percent": 11, "width_of_hyperbolic_range_eV": 0.0, "absorption_of_a_small_sphere_in_water_um2_per_um3": {"400 to 700 nm": 9.3, "700 to 1350 nm": 2.7}, "mean_interband_ε2_from_800_to_2500_nm": 64}, "structure": {"cell": {"a": 5.126, "c": 5.183}, "sites": [["Ta", "2e", 0, 0, 0.25], ["Nb", "4k", 0.2492, 0.5, 0.5], ["Rh", "2c", 0, 0.5, 0]], "relaxed_in": "r²SCAN", "starting_structure": "a calculated one from the Open Quantum Materials Database"}, "ground_state": {"method": "r²SCAN", "program": "dft", "energy_above_hull_meV_per_atom": 0, "magnetic_order": "none"}, "notes_on_the_results": {"notes": ["The mean ε₁ first rises through zero at 0.48 eV, but with an ε₂ of 107 that is too damped to count as a plasmon. The lowest zero that is sharp, or has little loss, is the plasmon at 10.46 eV.", "The mean ε₂ of the transitions between bands is already over 1 at 0.3 eV, the lowest energy that is looked at, so no onset is given. A clear window, in which it stays under 1 just above the plasmon, is looked for only where the plasmon lies under 5 eV.", "The absorption of a small sphere of it in water has no strong, clear peak between 0.5 and 5 eV, but rises to 44 μm² per μm³ by 5 eV. The sphere's plasmon needs ε₁ near −3.5 and a small ε₂.", "From 0.44 eV to 0.61 eV, ε₁ is negative for one polarisation and positive for another, and that is the widest of several such stretches. But to count as hyperbolic it has to be larger in size than ε₂ in both, and no such range is 0.05 eV wide. Within that stretch it comes nearest at 0.46 eV, where ε is −5.7 + 118i across c and 6.6 + 94i along c."]}, "run_times": {"this_property": ["r²SCAN single point with independent-particle optics (8 atoms, 432 k-points, 138 bands, k·p interpolation between the k-points): 75 s on 4 vCPUs (AMD EPYC)."]}}